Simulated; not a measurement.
{"formula": "Na2MgTe2", "space_group": "Ibam", "property": "refractive index and optical absorption", "method": {"name": "r²SCAN+rVV10 by independent particles, moved to HSE06's gap, without excitons, local fields, phonons or spin–orbit coupling", "program": "dft", "known_error": "In our tests on 54 crystals with direct gaps over 1.2 eV, it missed the refractive index measured below the gap by 3% on average, while Abbe numbers were about a quarter too high, and absorption near the edge was often only half the measured."}, "notes": ["If p, d or f levels of Te form a band edge, spin–orbit coupling mixes them, which can shrink the spread between polarisations.", "The onsets share the error of HSE06's gap. In our tests on 150 semiconductors to which it gave 1 to 4 eV, HSE06 missed the measured gap by 0.3 eV on average, and was up to about 1 eV too narrow in ionic ones.", "The remaining notes are on the crystal's structure and ground state.", "The gap in r²SCAN+rVV10 is typically 20 to 30% too narrow, by our tests.", "With spin–orbit coupling a gap in r²SCAN+rVV10 is usually too narrow, so it needn't be nearer the real one than the gap without."], "caution": "Some of these results are doubtful; see the notes after them.", "structure": {"cell": {"a": 7.452, "b": 12.379, "c": 6.63}, "sites": [["Na", "8j", 0.1456, 0.3646, 0], ["Mg", "4a", 0, 0, 0.25], ["Te", "8j", 0.227, 0.1186, 0]], "relaxed_in": "r²SCAN+rVV10", "starting_structure": "a calculated one, made by putting other elements into a structure from the Materials Project or the Crystallography Open Database and relaxing it with the learned potential PET-OMat"}, "values": {"refractive_index_at_long_wavelengths": 2.23, "electronic_permittivity": 4.98, "refractive_index_at_589_nm": 2.39, "refractive_index_at_589_nm_by_polarisation": {"along a": 2.4, "along b": 2.35, "along c": 2.41}, "birefringence_at_long_wavelengths": 0.046, "birefringence_at_589_nm": 0.059, "abbe_number": 10, "onset_of_direct_absorption_at_1_per_μm_eV": 3.09, "onset_above_band_gap_eV": 0.13, "onset_of_direct_absorption_at_10_per_μm_eV": 3.84, "direct_absorption_at_589_nm_per_μm": 0, "efficiency_of_an_ideal_solar_cell_0.5_μm_thick_by_direct_absorption_percent": 3.9}, "ground_state": {"method": "r²SCAN+rVV10", "program": "dft", "energy_above_hull_meV_per_atom": 15, "magnetic_order": "none"}, "notes_on_the_results": {"notes": ["Every transition is moved up by 0.18 eV, which makes the least direct gap 2.96 eV, as in HSE06. That is also its band gap.", "The transition across r²SCAN+rVV10's least direct gap, at Γ, is allowed: its Kane energy 2|p|²/m is 3.63 eV, as a mean over polarisations (0.00 along a, 0.00 along b and 11 along c). Another strong transition lies only 0.14 eV higher, and isn't counted.", "Some polarisation reaches 1 per μm at 2.98 eV, and at 3.26 eV all of them do, a spread of 0.28 eV. By axis, it is first reached at 3.26 eV along a, 3.12 eV along b and 2.98 eV along c.", "Up to 10 eV, the mean ε₂, smoothed by 0.1 eV, has a peak of 11 at 5.2 eV.", "Sunlight (AM1.5G) offers 2.1 mA/cm² above the band gap of 2.96 eV, of which a film 500 nm thick on a mirror, with no reflection at its front, absorbs 1.6. With only the radiative loss of a perfect absorber with that gap, a film's efficiency would be 3.9%.", "Spin–orbit coupling, which is left out, narrows the least direct gap by 0.22 eV, and may move the onsets by as much. The Abbe number would be lower, with the edge so near to blue light."]}, "run_times": {"this_property": ["HSE06 single point with band energies (10 atoms, 32 k-points, bands at 4 k-points): 20 s on 16 vCPUs (AMD EPYC).", "r²SCAN+rVV10 single point with independent-particle optics (10 atoms, 72 k-points, 36-point k-mesh for the optics, 114 bands, k·p interpolation between the k-points): 2.5 min on 4 vCPUs (Intel Xeon).", "r²SCAN+rVV10 single point with independent-particle optics (10 atoms, 72 k-points, 1 k-point for the optics, 23 empty bands): 32 s on 4 vCPUs (Intel Xeon).", "Together these used 17 vCPU-minutes."]}}